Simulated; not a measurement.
{"formula": "AgIn0.75Ga0.25Te2", "space_group": "I-42d", "property": "random alloy", "of": {"alloy": "AgIn1-xGaxTe2", "x": 0.25}, "method": {"name": "r²SCAN+rVV10 on a special quasirandom cell of 80 atoms, at 0 K and without the entropy of mixing; the gap is HSE06's without spin–orbit coupling, self-consistent on one k-point, plus what a dense mesh adds in the end members, and with degenerate band edges averaged", "program": "The DFT code, and icet 4.0 for the arrangement", "known_error": "In our tests on 14 alloys of tetrahedral semiconductors, the gap (with spin–orbit coupling, where that was calculated) was on average 0.2 eV narrower than the measured one (mostly at low temperature); outside the nitrides the bowing was on average 0.1 eV off, and usually too small; and six alloys' interaction parameters lay on average 0.03 eV from those fitted to phase diagrams, usually above."}, "notes": ["The gap with spin–orbit coupling is HSE06's, less the 0.18 eV that the coupling takes from the end members' gaps in r²SCAN+rVV10, in proportion.", "The distances are means over each shared site's 4 nearest atoms.", "The formation energy is relative to fcc Ag, fcc In, α-Ga and trigonal Te."], "structure": {"cell": {"a": 6.438, "c": 12.579}, "sites": [["Ag", "4a", 0, 0, 0], [{"In": 0.75, "Ga": 0.25}, "4b", 0, 0, 0.5], ["Te", "8d", 0.2513, 0.25, 0.125]], "relaxed_in": "r²SCAN+rVV10", "starting_structure": "one between the relaxed AgInTe2 and AgGaTe2, both begun in the structure of AgInTe2, which is a measured one from the Crystallography Open Database"}, "values": {"band_gap_eV": 1.03, "band_gap_with_spin_orbit_eV": 0.85, "gap_type": "direct", "valence_top_at": "Γ", "conduction_bottom_at": "Γ", "bowing_at_this_x_eV": 0.11, "end_members_gaps_in_this_structure_eV": {"AgInTe2": 0.99, "AgGaTe2": 1.25}, "mixing_energy_meV_per_atom": 2.3, "interaction_parameter_eV_per_shared_site": 0.048, "formation_energy_eV_per_atom": -0.317, "density_g_per_cm3": 5.94, "volume_Å3_per_atom": 32.59, "volume_above_vegards_law_percent": 0.0, "mean_nearest_neighbour_distances_Å": {"In–Te": 2.8, "Ga–Te": 2.64}}, "ground_state": {"method": "r²SCAN+rVV10", "program": "dft", "energy_above_hull_meV_per_atom": 2}, "notes_on_the_results": {"notes": ["The structure is the supercell's average, in AgInTe2's symmetry, and the atoms lie up to 0.23 Å from its sites. A learned potential took the relaxation's first steps, and DFT finished it."]}, "run_times": {"this_property": ["r²SCAN+rVV10 single point, 4 runs (8 atoms): from 6 s (32 k-points, spin-polarised) to 13 s (128 k-points) on 4 vCPUs, summing to 37 s.", "r²SCAN+rVV10 relaxation (8 atoms, 75 k-points, 4 steps): 10 s on 4 vCPUs (AMD EPYC 9R45).", "r²SCAN+rVV10 single point with band energies, 2 runs (8 atoms, 5×5×5 k-mesh): 11 s (bands at 3 k-points) and 65 s (bands at 61 k-points) on 4 vCPUs.", "r²SCAN+rVV10+SOC single point with band energies, 2 runs (8 atoms, 75 k-points): 10 s (bands at 9 k-points) and 49 s (with a search for the band edges over many further k-points) on 16 vCPUs.", "The learned potential PET-MAD, first guess at the structure, which DFT may not use (8 atoms): 14 s on 4 vCPUs (AMD EPYC).", "r²SCAN+rVV10 single point, 5 runs (8 atoms): from 9 s (147 k-points) to 17 s (80 k-points) on 4 vCPUs (AMD EPYC), summing to 66 s.", "r²SCAN+rVV10 relaxation (8 atoms, 75 k-points, 5 steps): 14 s on 4 vCPUs (AMD EPYC).", "r²SCAN+rVV10 relaxation (80 atoms, 2×2×2 k-mesh, 5 steps): 2.5 min on 16 vCPUs (AMD EPYC).", "r²SCAN+rVV10 single point with band energies, 4 runs (8 atoms): from 7 s (10 k-points, bands at 2 k-points) to 22 s (5×5×5 k-mesh, bands at 61 k-points) on 4 vCPUs (AMD EPYC), summing to 45 s.", "r²SCAN+rVV10 single point with band energies (80 atoms, 1 k-point, bands at 1 k-point): 28 s on 16 vCPUs (AMD EPYC).", "The learned potential PET-MAD, relaxations of the shaken end members, with the choice of their supercell (80 atoms): 46 s on 4 vCPUs (AMD EPYC).", "HSE06 single point with band energies, 4 runs (8 atoms, bands at 2 k-points): from 20 s (75 k-points) to 22 s (10 k-points) on 16 vCPUs (AMD EPYC), summing to 85 s.", "icet and the learned potential PET-MAD, search for a special quasirandom structure, and its relaxation to start DFT from (80 atoms): 48 s on 4 vCPUs (AMD EPYC).", "r²SCAN+rVV10+SOC single point with band energies, 2 runs (8 atoms, 10 k-points, bands at 2 k-points): 21 to 22 s each on 4 vCPUs (AMD EPYC).", "HSE06 single point with unfolded bands (80 atoms, 1 k-point, bands at 1 k-point): 22 min on 32 vCPUs (AMD EPYC).", "Together these used 14 vCPU-hours.", "Of these, the runs added for a random alloy's supercell (methods run: r²SCAN+rVV10, a learned potential, HSE06, r²SCAN+rVV10+SOC) used 14 vCPU-hours.", "A calculation may also rest on runs that weren't added for it.", "Its runs, timed or not, include those on its pure end members."]}}